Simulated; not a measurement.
{"formula": "Tl2Cr2O7", "space_group": "P-1", "property": "band gap", "method": {"name": "HSE06, without phonons or spin–orbit coupling, but for the values that name the coupling", "program": "dft", "known_error": "We have no test on chromates, and in our tests on 35 oxides of other early transition metals with wide gaps, HSE06 lay 1.0 eV above the measured edge of absorption on average."}, "notes": ["The chromate ion also absorbs light below this gap, by an excitation within the ion, so the gap is no edge of absorption.", "HSE06's band edges were sought on its k-mesh, at points where the ground state's bands lie at or near their edges, and where its own levels pointed to a narrower gap. So a place that symmetry doesn't fix is usually taken from those bands, and is only rough.", "The change that spin–orbit coupling makes to the gap is from HSE06 made self-consistent with it.", "Coordinates of k are in the reciprocal axes of the conventional cell."], "values": {"band_gap_eV": 3.09, "gap_type": "indirect", "valence_top_at": "near k = (0.4, −0.33, 0.15)", "conduction_bottom_at": "zone-boundary point k = (0.5, −0.5, 0.5)", "least_direct_gap_eV": 3.15, "least_direct_gap_at": "near k = (0.43, −0.35, 0.22)", "band_gap_with_spin_orbit_eV": 3.06, "least_direct_gap_with_spin_orbit_eV": 3.12}, "structure": {"cell": {"a": 7.302, "b": 7.454, "c": 7.689, "alpha": 109.15, "beta": 91.57, "gamma": 109.14}, "sites": [["Tl", "2i", 0.1204, 0.0077, 0.2539], ["Tl", "2i", 0.3098, 0.5848, 0.7331], ["Cr", "2i", 0.1973, 0.5149, 0.247], ["Cr", "2i", 0.4205, 0.1243, 0.7785], ["O", "2i", 0.025, 0.3291, 0.0949], ["O", "2i", 0.1006, 0.6575, 0.3887], ["O", "2i", 0.2652, 0.1551, 0.6473], ["O", "2i", 0.3117, 0.425, 0.3618], ["O", "2i", 0.3249, 0.0871, 0.9549], ["O", "2i", 0.365, 0.6533, 0.1344], ["O", "2i", 0.4816, 0.9338, 0.6656]], "relaxed_in": "r²SCAN", "starting_structure": "a measured one from the Crystallography Open Database"}, "ground_state": {"method": "r²SCAN", "program": "dft", "energy_above_hull_meV_per_atom": 0, "band_gap_eV": 2.28, "band_gap_with_spin_orbit_eV": 2.26, "magnetic_order": "none"}, "run_times": {"this_property": ["HSE06 single point with band energies (22 atoms, 36 k-points, bands at 8 k-points): 37 s on 32 vCPUs (AMD EPYC).", "HSE06 single point with band energies (22 atoms, 12 k-points, bands at 3 k-points): 25 s on 16 vCPUs (AMD EPYC).", "HSE06+SOC single point with band energies (22 atoms, 12 k-points, bands at 3 k-points): 1.8 min on 32 vCPUs (AMD EPYC).", "Together these used 85 vCPU-minutes."]}}